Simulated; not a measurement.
{"formula": "La6Ag5In", "space_group": "Cmmm", "property": "Bader charges", "method": {"name": "r²SCAN, with Bader's analysis of the density", "program": "our DFT code", "known_error": "In our tests on over 100 crystals, our DFT code's and VASP's mean charges of an element differed by 0.01 e in the median, and by about 0.3 e at most, in perchlorates, where our DFT code's match a calculation with all the electrons."}, "notes": ["Sites are numbered by element in the order of the structure's list, and are given only where an element's atoms differ by 0.05 e or more.", "A Bader charge is not an oxidation state: in a salt it's usually smaller, and in an alloy it also counts how the atoms share the space.", "Our own script averages the atoms' charges, and gives any maximum of the density on a bond between two like atoms of a non-metal or metalloid to those atoms.", "Electrons between the atoms, as in an electride, count as an atom's unless the density has a maximum there."], "structure": {"cell": {"a": 5.375, "b": 16.231, "c": 7.789}, "sites": [["La", "4k", 0, 0, 0.2385], ["La", "8n", 0, 0.3289, 0.2501], ["Ag", "2b", 0.5, 0, 0], ["Ag", "4i", 0, 0.1664, 0], ["Ag", "4j", 0, 0.156, 0.5], ["In", "2c", 0.5, 0, 0.5]], "relaxed_in": "r²SCAN", "starting_structure": "a calculated one from the Alexandria database"}, "values": {"mean_charges_e": {"La": 1.3, "Ag": -1.3, "In": -1.26}, "charges_of_unlike_sites_e": {"Ag1": -1.23, "Ag2": -1.35, "Ag3": -1.3}, "mean_basin_volumes_Å3": {"La": 25.2, "Ag": 30.8, "In": 34.1}}, "ground_state": {"method": "r²SCAN", "program": "our DFT code", "energy_above_hull_meV_per_atom": 13, "magnetic_order": "none"}, "run_times": {"this_property": ["Our DFT code, r²SCAN single point with Bader charges (12 atoms, 270 k-points): 17 s on 16 vCPUs (AMD EPYC)."]}}